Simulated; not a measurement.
{"formula": "CsRbSiSe2S", "space_group": "C2/m", "property": "band gap", "method": {"name": "HSE06, without phonons or spin–orbit coupling, but for the values that name the coupling", "program": "dft", "known_error": "In our tests on 150 semiconductors to which it gave 1 to 4 eV, HSE06 missed the measured gap by 0.3 eV on average, and was up to about 1 eV too narrow in ionic ones."}, "notes": ["Coordinates of k are in the reciprocal axes of the conventional cell."], "structure": {"cell": {"a": 13.957, "b": 7.126, "c": 10.135, "beta": 127.42}, "sites": [["Cs", "4i", 0.2093, 0, 0.8199], ["Rb", "4i", 0.4203, 0, 0.6477], ["Si", "4i", 0.1131, 0, 0.1762], ["Se", "4i", 0.1101, 0, 0.3921], ["Se", "4i", 0.2952, 0, 0.2373], ["S", "4g", 0, 0.2273, 0]], "relaxed_in": "r²SCAN+rVV10", "starting_structure": "a calculated one from the Open Quantum Materials Database"}, "values": {"band_gap_eV": 3.51, "gap_type": "indirect", "valence_top_at": "Γ", "conduction_bottom_at": "zone-boundary point k = (1, 0, −0.5)", "least_direct_gap_eV": 3.56, "least_direct_gap_at": "zone-boundary point k = (1, 0, −0.5)", "band_gap_with_spin_orbit_eV": 3.5}, "ground_state": {"method": "r²SCAN+rVV10", "program": "dft", "energy_above_hull_meV_per_atom": 0, "band_gap_eV": 2.89, "magnetic_order": "none"}, "notes_on_the_results": {"notes": ["The gap with spin–orbit coupling is HSE06's, less the 0.01 eV that the coupling takes from the gap in r²SCAN on this structure."]}, "run_times": {"this_property": ["HSE06 single point with band energies (12 atoms, 30 k-points, bands at 5 k-points): 17 s on 16 vCPUs (AMD EPYC).", "r²SCAN single point, 2 runs (12 atoms): 12 s (30 k-points) and 25 s (108 k-points) on 4 vCPUs (AMD EPYC).", "r²SCAN single point with band energies (12 atoms, 30 k-points, bands at 62 k-points): 9 s on 16 vCPUs (AMD EPYC).", "r²SCAN single point with band energies (12 atoms, 30 k-points, bands at 21 k-points): 11 s on 4 vCPUs (AMD EPYC).", "r²SCAN+SOC single point with band energies (12 atoms, 30 k-points, with a search for the band edges over many further k-points): 17 s on 16 vCPUs (AMD EPYC).", "Together these used 15 vCPU-minutes.", "Of these, the runs added for a study of the band edges with spin–orbit coupling (methods run: r²SCAN, r²SCAN+SOC) used 10 vCPU-minutes.", "A calculation may also rest on runs that weren't added for it."]}}